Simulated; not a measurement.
{"material": "P6₃/mmc Cr₂AlC(0001) on R-3m Ti₈C₅(0001)", "family": "joints between two conductors", "design": {"substrate": "Ti8C5", "film": "Cr2AlC", "fit": 1}, "method": "One abrupt interface between two stoichiometric slabs in vacuum, at 0 K, with the film strained to the substrate. Indices are on the axes of each space group's standard setting. Each crystal was relaxed beforehand in r²SCAN+rVV10 in VASP. The learned potential PET-MAD ranked its faces and endings, and with D3 chose the arrangement, and but for magnetic metals and some other magnets set the film's thinning and inner displacements and each slab's far face, which DFT holds as they are. r²SCAN+rVV10 in our DFT code (PAW, 480 eV, dipole correction) relaxed up to 6 Å on each side of the interface, and the same atoms of each slab alone, for up to three pairs of endings. The values are those of the pair with the highest work of separation less the cost of its two cuts, which is the potential's less what the bare slabs gain in DFT.", "check_against_measurements": {"summary": "The works were compared with published values for 30 pairs. The 6 pairs of solid elements, whose values rest on estimated surface energies, were 0.27 J/m² off (root mean square), but the 24 of a metal on a carbide, nitride or boride, mostly measured as liquid drops and then raised by 28% (the median by which the solid metals' calculated surface energies exceed their liquids' measured surface tensions), were 1.3 J/m² too high on average, and their differences hardly beat predicting none (1.15 against 1.26 J/m²). The work functions of 41 faces, nearly all of elements, were 0.31 eV off, and 0.11 eV too low on average. Works between other compounds, and the distance, are unchecked. About a fifth of the library was added after this comparison: most of its magnets, ordered alloys and semimetals, every crystal of over 24 atoms, and those with Pr, Nd or a noble gas.", "properties": {"work of separation": {"bar": "missed, with an error in a change of 1.18 J/m², against a bar of 0.45 and 1.44 for predicting no change", "least_change_taken_as_resolved": "1.45 J/m²"}, "contact potential": {"bar": "missed, with an error in a change of 0.41 eV, against a bar of 0.30 and 0.82 for predicting no change", "least_change_taken_as_resolved": "0.45 eV"}}}, "warnings": ["Cr₂AlC is taken to have no magnetic order, and so has no spin here, whether or not r²SCAN would give it a moment.", "Nothing tests how far the two crystals would react in time, or whether this interface could be grown. Other faces, endings or oxygen contents can give very different values."], "caution": "Some of these results are doubtful; see the notes after them.", "substrate": {"formula": "Ti8C5", "space_group": "R-3m", "lattice_lengths_A": [6.117, 6.117, 14.826], "face": "(0001)", "cells_in_the_ending": 1, "outer_planes_before_relaxing": "C, Ti₄ at 1.3 Å, C₄ at 2.5 Å", "on_the_relaxed_bare_face": "each element's outermost atom lies at a depth of 0.0 Å for C and 1.1 Å for Ti", "bare_work_function_eV": 4.91}, "film": {"formula": "Cr2AlC", "space_group": "P6_3/mmc", "lattice_lengths_A": [2.824, 2.824, 12.603], "face": "(0001)", "cells_in_the_ending": 1, "outer_planes_before_relaxing": "Cr, C at 1.1 Å, Cr at 2.1 Å", "on_the_relaxed_bare_face": "each element's outermost atom lies at a depth of 0.0 Å for Cr, 1.0 Å for C and 4.1 Å for Al", "note": "The lattice lengths are the unstrained crystal's, and the bare levels the strained film's.", "bare_work_function_eV": 4.61}, "fit": "13 cells of Cr₂AlC(0001) on 3 of Ti₈C₅(0001), with [7-5-20] along [1-100], in 97.2 Å² and 221 atoms; the film is strained by +4.0% and +4.0% in the plane and −3.3% along its normal", "values": {"work_of_separation_J_per_m2": 5.55, "shortest_distance_across_A": 1.9, "contact_potential_eV": -0.3}, "standard_errors": {}, "definitions": {"work_of_separation_J_per_m2": "The energy to part the interface into two relaxed slabs, with the film still strained.", "shortest_distance_across_A": "The shortest distance between an atom of the substrate and one of the film.", "contact_potential_eV": "The film's work function less the substrate's, on the bare faces that join."}, "search": ["the learned potential PET-MAD, with D3's dispersion, relaxed 64 placings of 4 pairs of endings, and has a work of separation of 5.79 J/m² for this one", "Ti₈C₅ ends, before relaxing and in one cell of its face, in C, Ti₄ at 1.3 Å, C₄ at 2.5 Å", "Cr₂AlC ends, before relaxing and in one cell of its face, in Cr, C at 1.1 Å, Cr at 2.1 Å"], "other_endings": ["in the same DFT with Ti₈C₅ ending in Ti₄, C₄ at 1.2 Å, Ti₄ at 2.3 Å, which ranks 0.66 J/m² behind: contact potential −0.17 eV and work of separation 4.93 J/m², with a bare work function of 4.79 eV for Ti₈C₅ and Cr–Ti nearest across (its joined cell's furthest atom, of Ti, moved 0.16 Å)", "in the same DFT with Ti₈C₅ ending in Ti₄, C₄ at 1.2 Å, Ti₄ at 2.3 Å and Cr₂AlC ending in Al, Cr at 2.1 Å, which ranks 1.40 J/m² behind: contact potential −0.27 eV and work of separation 4.21 J/m², with a bare work function of 4.79 eV for Ti₈C₅, a bare work function of 4.52 eV for Cr₂AlC and Al–Ti nearest across (its joined cell's furthest atom, of Al, moved 0.59 Å)"], "bonding": "shortest distance across 1.90 Å (Cr–C, the film's atom first); contacts within 1.17 times their covalent radii and 0.7 Å of both atoms' shortest: Cr–C 9.3 per nm² at 1.90–2.05 Å, Cr–Ti 11.3 per nm² at 2.57–3.20 Å", "structure": {"cell_A": [[0.0, 10.595, 0.0], [-9.176, -5.297, 0.0], [0.0, 0.0, 38.4]], "symbols": "Ti Ti Ti Ti C C C C Ti Ti Ti Ti C Ti Ti Ti Ti C C C C Ti Ti Ti Ti C Ti Ti Ti Ti C C C C Ti Ti Ti Ti C Ti Ti Ti Ti C C C C Ti Ti Ti Ti C Ti Ti Ti Ti C C C C Ti Ti Ti Ti C Ti Ti Ti Ti C C C C Ti Ti Ti Ti C Ti Ti Ti Ti C C C C Ti Ti Ti Ti C Ti Ti Ti Ti C C C C Ti Ti Ti Ti C Ti Ti Ti Ti C C C C Ti Ti Ti Ti C Al Cr C Cr Al Cr C Cr Al Cr C Cr Al Cr C Cr Al Cr C Cr Al Cr C Cr Al Cr C Cr Al Cr C Cr Al Cr C Cr Al Cr C Cr Al Cr C Cr Al Cr C Cr Al Cr C Cr Al Cr C Cr Al Cr C Cr Al Cr C Cr Al Cr C Cr Al Cr C Cr Al Cr C Cr Al Cr C Cr Al Cr C Cr Al Cr C Cr Al Cr C Cr Al Cr C Cr Al Cr C Cr Al Cr C Cr", "substrate_atoms": 117, "positions_from_the_learned_potential_A": [[-6.12, 1.81, 6.78], [-4.63, 4.39, 6.78], [-7.61, 4.39, 6.78], [-3.06, 1.76, 6.73], [-6.12, 3.53, 7.94], [-4.59, 0.88, 7.87], [-1.53, 0.88, 7.87], [-3.06, 3.54, 7.87], [-6.12, 0.0, 9.02], [-3.06, 0.07, 9.09], [-1.59, 2.62, 9.09], [-4.53, 2.62, 9.09], [-3.06, 1.76, 10.37], [-3.06, 3.48, 11.66], [-4.55, 0.91, 11.66], [-1.57, 0.91, 11.66], [-6.12, 3.53, 11.68], [-6.12, -0.0, 12.84], [-7.65, 2.65, 12.84], [-4.59, 2.65, 12.84], [-3.06, -0.0, 12.84], [-3.06, 1.77, 13.99], [-6.12, 1.81, 14.01], [-4.63, 4.39, 14.01], [-7.61, 4.39, 14.01], [-6.11, 3.52, 15.31], [-6.11, 5.21, 16.62], [-7.61, 2.67, 16.6], [-4.64, 2.68, 16.62], [-6.12, -0.0, 16.61], [-3.05, 1.79, 17.78], [-4.59, 4.39, 17.84], [-7.66, 4.38, 17.8], [-6.13, 1.74, 17.77], [-6.13, 3.47, 18.99], [-3.0, 3.56, 18.97], [-4.64, 0.88, 18.97], [-1.47, 0.94, 18.95], [-6.14, -0.05, 20.17], [-0.0, 1.81, 6.78], [-7.68, -0.9, 6.78], [-1.49, 4.39, 6.78], [-6.12, 7.06, 6.73], [-0.0, 3.53, 7.94], [-7.65, -4.42, 7.87], [-4.58, 6.18, 7.87], [-6.12, -1.76, 7.87], [-9.17, -5.3, 9.02], [-6.12, 5.37, 9.09], [-4.65, -2.68, 9.09], [-7.59, -2.68, 9.09], [-6.12, 7.06, 10.37], [-6.12, -1.81, 11.66], [-7.61, 6.2, 11.66], [-4.63, 6.2, 11.66], [-0.0, 3.53, 11.68], [-9.18, 5.3, 12.84], [-1.53, 2.65, 12.84], [-7.65, -2.65, 12.84], [-6.12, 5.3, 12.84], [-6.12, 7.06, 13.99], [-9.18, -3.48, 14.01], [-7.69, -0.91, 14.01], [-1.49, 4.39, 14.01], [-9.16, -1.78, 15.3], [-9.17, -0.05, 16.58], [-1.46, 2.67, 16.6], [-7.68, -2.63, 16.62], [-0.0, 0.0, 16.63], [-6.11, 7.04, 17.77], [-7.64, -0.88, 17.75], [-1.54, 4.43, 17.66], [-9.14, -3.52, 17.81], [-0.01, 3.6, 18.97], [-6.09, -1.74, 18.95], [-7.62, 6.1, 18.95], [-4.6, 6.17, 18.97], [-9.16, 5.24, 20.21], [-3.06, 7.1, 6.78], [-1.57, -0.9, 6.78], [-4.55, -0.9, 6.78], [-9.18, 1.76, 6.73], [-3.06, -1.76, 7.94], [-1.53, 6.18, 7.87], [-7.64, 0.88, 7.87], [-0.0, 8.83, 7.87], [-3.06, 5.3, 9.02], [-9.17, 0.07, 9.09], [-7.71, 2.62, 9.09], [-1.47, 7.91, 9.09], [-9.18, 1.76, 10.37], [-0.0, 8.78, 11.66], [-1.49, 6.2, 11.66], [-7.69, 0.91, 11.66], [-3.06, 8.83, 11.68], [-3.06, 5.3, 12.84], [-4.59, 7.95, 12.84], [-1.53, 7.95, 12.84], [-9.18, -0.0, 12.84], [-0.0, 7.06, 13.99], [-3.06, 7.11, 14.01], [-1.57, 9.69, 14.01], [-4.55, -0.91, 14.01], [-3.07, -1.76, 15.31], [-3.07, -0.03, 16.61], [-4.55, -2.62, 16.6], [-1.62, 7.99, 16.6], [-3.1, 5.31, 16.65], [-0.02, 7.06, 17.75], [-1.56, -0.84, 17.79], [-4.6, -0.87, 17.76], [-3.1, 7.08, 17.8], [-3.1, -1.74, 18.98], [-0.09, 8.85, 18.92], [-1.55, 6.2, 18.9], [-7.63, 0.83, 18.95], [-1.46, 4.59, 20.2], [-0.01, 10.47, 31.67], [-8.01, -4.21, 29.56], [-0.48, 1.5, 28.56], [-0.01, 10.46, 27.52], [-8.0, -4.19, 25.48], [-0.01, 10.44, 23.51], [-0.54, 1.5, 22.5], [-8.15, -4.24, 21.46], [-6.36, 5.98, 31.67], [-5.18, 7.2, 29.56], [-6.83, -2.98, 28.56], [-6.36, 5.98, 27.52], [-5.17, 7.21, 25.48], [-6.35, 6.07, 23.41], [-6.87, -2.94, 22.34], [-5.23, 7.28, 21.32], [-7.07, 3.13, 31.67], [-5.89, 4.35, 29.56], [-7.54, 4.76, 28.56], [-7.07, 3.13, 27.52], [-5.89, 4.37, 25.47], [-7.04, 3.13, 23.39], [-7.49, 4.81, 22.46], [-5.86, 4.48, 21.38], [-3.54, 6.8, 31.67], [-2.36, 8.02, 29.56], [-4.01, -2.17, 28.56], [-3.54, 6.8, 27.52], [-2.35, 8.02, 25.46], [-3.54, 6.8, 23.39], [-3.97, -2.18, 22.3], [-2.3, 7.96, 21.36], [-4.25, 3.95, 31.67], [-3.07, 5.17, 29.56], [-4.71, 5.57, 28.56], [-4.24, 3.94, 27.52], [-3.08, 5.18, 25.48], [-4.26, 3.99, 23.41], [-4.7, 5.65, 22.35], [-2.97, 5.12, 21.34], [-4.95, 1.09, 31.67], [-3.77, 2.31, 29.56], [-5.42, 2.72, 28.56], [-4.95, 1.09, 27.52], [-3.79, 2.33, 25.48], [-4.91, 1.14, 23.41], [-5.41, 2.79, 22.33], [-3.8, 2.3, 21.35], [-0.72, 7.61, 31.67], [-8.71, 3.54, 29.56], [-1.18, 9.24, 28.56], [-0.71, 7.61, 27.52], [-8.7, 3.51, 25.48], [-0.63, 7.57, 23.38], [-1.17, 9.18, 22.43], [-8.67, 3.69, 21.4], [-1.42, 4.76, 31.67], [-0.24, 5.98, 29.56], [-1.89, 6.39, 28.56], [-1.42, 4.76, 27.52], [-0.24, 5.99, 25.48], [-1.43, 4.76, 23.49], [-1.87, 6.36, 22.41], [-0.3, 5.84, 21.32], [-2.13, 1.91, 31.67], [-0.95, 3.13, 29.56], [-2.59, 3.54, 28.56], [-2.12, 1.91, 27.52], [-0.96, 3.12, 25.48], [-2.18, 1.85, 23.44], [-2.66, 3.51, 22.46], [-1.05, 3.18, 21.43], [-2.84, -0.94, 31.67], [-1.65, 0.28, 29.56], [-3.3, 0.68, 28.56], [-2.83, -0.95, 27.52], [-1.68, 0.26, 25.48], [-2.85, -0.97, 23.38], [-3.31, 0.65, 22.32], [-1.54, 0.2, 21.42], [-7.78, 0.28, 31.67], [-6.59, 1.5, 29.56], [-8.24, 1.91, 28.56], [-7.77, 0.28, 27.52], [-6.59, 1.52, 25.47], [-7.8, 0.33, 23.42], [-8.21, 1.91, 22.29], [-6.52, 1.43, 21.39], [-8.48, -2.57, 31.67], [-7.3, -1.35, 29.56], [-8.95, -0.95, 28.56], [-8.48, -2.58, 27.52], [-7.3, -1.35, 25.47], [-8.49, -2.56, 23.43], [-8.95, -0.96, 22.43], [-7.22, -1.24, 21.39], [-5.66, -1.76, 31.67], [-4.48, -0.54, 29.56], [-6.12, -0.13, 28.56], [-5.65, -1.76, 27.52], [-4.46, -0.54, 25.47], [-5.62, -1.8, 23.42], [-6.12, -0.12, 22.58], [-4.6, -0.53, 21.35]], "relaxed_positions_A": [[-6.12, 1.81, 6.78], [-4.63, 4.39, 6.78], [-7.61, 4.39, 6.78], [-3.06, 1.76, 6.73], [-6.12, 3.53, 7.94], [-4.59, 0.88, 7.87], [-1.53, 0.88, 7.87], [-3.06, 3.54, 7.87], [-6.12, 0.0, 9.02], [-3.06, 0.07, 9.09], [-1.59, 2.62, 9.09], [-4.53, 2.62, 9.09], [-3.06, 1.76, 10.37], [-3.06, 3.48, 11.66], [-4.55, 0.91, 11.66], [-1.57, 0.91, 11.66], [-6.12, 3.53, 11.68], [-6.12, 0.0, 12.84], [-7.65, 2.65, 12.84], [-4.59, 2.65, 12.84], [-3.06, 0.0, 12.84], [-3.06, 1.77, 13.99], [-6.12, 1.81, 14.01], [-4.63, 4.39, 14.01], [-7.61, 4.39, 14.01], [-6.12, 3.53, 15.31], [-6.12, 5.22, 16.61], [-7.61, 2.66, 16.61], [-4.64, 2.68, 16.62], [-6.12, -0.01, 16.62], [-3.06, 1.78, 17.75], [-4.59, 4.39, 17.84], [-7.67, 4.38, 17.79], [-6.14, 1.74, 17.77], [-6.13, 3.48, 18.99], [-3.02, 3.54, 18.99], [-4.64, 0.9, 18.96], [-1.48, 0.93, 18.95], [-6.13, -0.05, 20.16], [-0.0, 1.81, 6.78], [-7.68, -0.9, 6.78], [-1.49, 4.39, 6.78], [-6.12, 7.06, 6.73], [-0.0, 3.53, 7.94], [-7.65, -4.42, 7.87], [-4.58, 6.18, 7.87], [-6.12, -1.76, 7.87], [-9.17, -5.3, 9.02], [-6.12, 5.37, 9.09], [-4.65, -2.68, 9.09], [-7.59, -2.68, 9.09], [-6.12, 7.06, 10.37], [-6.12, -1.81, 11.66], [-7.61, 6.2, 11.66], [-4.63, 6.2, 11.66], [0.0, 3.53, 11.68], [-9.18, 5.3, 12.84], [-1.53, 2.65, 12.84], [-7.65, -2.65, 12.84], [-6.12, 5.3, 12.84], [-6.12, 7.06, 13.99], [-9.18, -3.48, 14.01], [-7.69, -0.91, 14.01], [-1.49, 4.39, 14.01], [-9.17, -1.78, 15.31], [-9.17, -0.06, 16.58], [-1.47, 2.68, 16.61], [-7.68, -2.63, 16.62], [-0.0, 0.0, 16.63], [-6.1, 7.04, 17.75], [-7.63, -0.89, 17.76], [-1.55, 4.44, 17.69], [-9.14, -3.54, 17.8], [-0.01, 3.59, 18.97], [-6.07, -1.75, 18.96], [-7.62, 6.09, 18.96], [-4.61, 6.18, 18.97], [-9.17, 5.25, 20.2], [-3.06, 7.1, 6.78], [-1.57, -0.9, 6.78], [-4.55, -0.9, 6.78], [-9.18, 1.76, 6.73], [-3.06, -1.76, 7.94], [-1.53, 6.18, 7.87], [-7.64, 0.88, 7.87], [-0.0, 8.83, 7.87], [-3.06, 5.3, 9.02], [-9.17, 0.07, 9.09], [-7.71, 2.62, 9.09], [-1.47, 7.91, 9.09], [-9.18, 1.76, 10.37], [0.0, 8.78, 11.66], [-1.49, 6.2, 11.66], [-7.69, 0.91, 11.66], [-3.06, 8.83, 11.68], [-3.06, 5.3, 12.84], [-4.59, 7.95, 12.84], [-1.53, 7.95, 12.84], [-9.18, 0.0, 12.84], [0.0, 7.06, 13.99], [-3.06, 7.11, 14.01], [-1.57, 9.69, 14.01], [-4.55, -0.91, 14.01], [-3.07, -1.76, 15.31], [-3.07, -0.03, 16.61], [-4.55, -2.61, 16.6], [-1.6, 7.99, 16.59], [-3.1, 5.31, 16.67], [-0.02, 7.06, 17.73], [-1.55, -0.84, 17.78], [-4.59, -0.87, 17.76], [-3.1, 7.08, 17.79], [-3.09, -1.75, 18.98], [-0.09, 8.84, 18.92], [-1.55, 6.23, 18.9], [-7.64, 0.82, 18.94], [-1.44, 4.62, 20.22], [-0.01, 10.49, 31.68], [-8.01, -4.19, 29.57], [-0.48, 1.52, 28.56], [-0.01, 10.48, 27.53], [-7.99, -4.16, 25.5], [-0.02, 10.47, 23.54], [-0.52, 1.51, 22.5], [-8.14, -4.23, 21.47], [-6.36, 6.0, 31.68], [-5.18, 7.22, 29.57], [-6.83, -2.96, 28.56], [-6.36, 6.0, 27.53], [-5.16, 7.23, 25.49], [-6.36, 6.05, 23.43], [-6.85, -2.94, 22.38], [-5.24, 7.26, 21.34], [-7.07, 3.15, 31.68], [-5.89, 4.37, 29.57], [-7.53, 4.78, 28.56], [-7.06, 3.15, 27.53], [-5.9, 4.38, 25.48], [-7.04, 3.15, 23.4], [-7.49, 4.81, 22.46], [-5.85, 4.46, 21.38], [-3.54, 6.82, 31.68], [-2.36, 8.04, 29.57], [-4.01, -2.15, 28.56], [-3.54, 6.82, 27.53], [-2.35, 8.03, 25.47], [-3.55, 6.8, 23.38], [-4.0, -2.18, 22.31], [-2.32, 7.98, 21.37], [-4.25, 3.97, 31.68], [-3.06, 5.19, 29.57], [-4.71, 5.59, 28.56], [-4.24, 3.96, 27.53], [-3.1, 5.2, 25.49], [-4.25, 4.0, 23.4], [-4.72, 5.64, 22.35], [-2.95, 5.13, 21.36], [-4.95, 1.11, 31.68], [-3.77, 2.33, 29.57], [-5.42, 2.74, 28.56], [-4.95, 1.11, 27.53], [-3.78, 2.35, 25.49], [-4.93, 1.13, 23.44], [-5.41, 2.78, 22.34], [-3.81, 2.3, 21.37], [-0.72, 7.63, 31.68], [-8.71, 3.56, 29.57], [-1.18, 9.26, 28.56], [-0.71, 7.63, 27.53], [-8.7, 3.51, 25.49], [-0.64, 7.6, 23.38], [-1.18, 9.2, 22.44], [-8.68, 3.71, 21.42], [-1.42, 4.78, 31.68], [-0.24, 6.0, 29.57], [-1.89, 6.41, 28.56], [-1.42, 4.78, 27.53], [-0.24, 6.01, 25.5], [-1.43, 4.78, 23.5], [-1.88, 6.39, 22.43], [-0.29, 5.86, 21.35], [-2.13, 1.93, 31.68], [-0.95, 3.15, 29.57], [-2.59, 3.56, 28.56], [-2.12, 1.93, 27.53], [-0.95, 3.12, 25.5], [-2.16, 1.87, 23.44], [-2.65, 3.51, 22.47], [-1.05, 3.21, 21.44], [-2.84, -0.92, 31.68], [-1.65, 0.3, 29.57], [-3.3, 0.7, 28.56], [-2.83, -0.93, 27.53], [-1.7, 0.27, 25.49], [-2.86, -0.95, 23.38], [-3.31, 0.68, 22.35], [-1.54, 0.22, 21.44], [-7.78, 0.3, 31.68], [-6.59, 1.52, 29.57], [-8.24, 1.93, 28.56], [-7.77, 0.3, 27.53], [-6.59, 1.53, 25.49], [-7.8, 0.34, 23.44], [-8.21, 1.94, 22.31], [-6.55, 1.46, 21.38], [-8.48, -2.55, 31.68], [-7.3, -1.33, 29.57], [-8.95, -0.93, 28.56], [-8.48, -2.56, 27.53], [-7.31, -1.33, 25.49], [-8.5, -2.53, 23.43], [-8.94, -0.93, 22.45], [-7.23, -1.25, 21.4], [-5.66, -1.74, 31.68], [-4.48, -0.52, 29.57], [-6.12, -0.11, 28.56], [-5.65, -1.74, 27.53], [-4.46, -0.52, 25.48], [-5.63, -1.77, 23.44], [-6.13, -0.11, 22.58], [-4.59, -0.5, 21.37]], "largest_force_eV_per_A": 0.071}, "notes_on_the_results": {"warnings": ["The joined cell has rearranged, moving an atom of C in Ti₈C₅ by 1.8 Å, and another search could end elsewhere.", "Alone, the slab of Ti₈C₅ has rearranged, moving an atom of C by 1.9 Å. Its bare levels are that slab's, and the work is measured against it."]}, "run_times": ["structure search with the learned potential PET-MAD and D3 (221 atoms): 356 s on 16 vCPUs (AMD EPYC).", "r²SCAN+rVV10 relaxation of a slab in our DFT code, 7 runs (104 to 221 atoms): 120 to 1,048 s each on 16 vCPUs (AMD EPYC).", "r²SCAN+rVV10 single point of a slab in our DFT code, 3 runs (221 atoms): 255 to 590 s each on 60 vCPUs (AMD EPYC).", "r²SCAN+rVV10 single point of a slab in our DFT code, 4 runs (104 to 117 atoms): 146 to 298 s each on 16 vCPUs (AMD EPYC)."]}